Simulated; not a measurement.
{"formula": "CaCuMgF6", "space_group": "P-31c", "property": "electronic permittivity and Born charges", "method": {"name": "HSE06 perturbation theory, with the ions held, on the structure from r²SCAN, in its magnetic order and averaged over that order's domains", "program": "dft", "known_error": "In our tests of HSE06 on 15 magnetic insulators, beside four in which it gave no value or didn't finish, the electronic permittivity was typically 6% from the measured one, and no crystal's mean error was much over 10%, except in two compounds of Eu, whose values were 20 and 51% too high."}, "notes": ["The indices and the reflectance, at normal incidence, hold well below the gap and above the vibrations, and the polarisability is by Clausius and Mossotti's relation. A single permittivity is a mean over directions, and the single index and the reflectance follow from the mean electronic permittivity. The principal indices are listed lowest first, and the birefringence is their spread.", "Tensors have x along a and y in the plane of a and b, and a Born tensor is that of the atom at its site's listed position, with a row for each direction of the field.", "The structure's stability wasn't tested in HSE06.", "The remaining notes are on the crystal's structure and ground state.", "r²SCAN can choose the wrong magnetic order, or give one to a crystal that really has none."], "caution": "Some of these results are doubtful; see the notes after them.", "structure": {"cell": {"a": 5.198, "c": 9.756}, "sites": [["Ca", "2b", 0, 0, 0], ["Cu", "2c", "1/3", "2/3", 0.25], ["Mg", "2d", "2/3", "1/3", 0.25], ["F", "12i", 0.0055, 0.3562, 0.6387]], "relaxed_in": "r²SCAN", "starting_structure": "a calculated one from the Alexandria database"}, "values": {"electronic_permittivity": 2.08, "refractive_index": 1.44, "principal_refractive_indices": [1.428, 1.448, 1.448], "birefringence": 0.02, "reflectance_below_the_gap": 0.033, "electronic_polarisability_Å3_per_formula_unit": 7.2, "electronic_permittivity_tensor": [[2.1, 0, 0], [0, 2.1, 0], [0, 0, 2.04]], "born_charges_e": [{"site": "Ca", "mean": 2.39, "tensor": [[2.32, 0.09, 0], [-0.09, 2.32, 0], [0, 0, 2.54]]}, {"site": "Cu", "mean": 2.08, "tensor": [[2.17, 0, 0], [0, 2.17, 0], [0, 0, 1.88]]}, {"site": "Mg", "mean": 1.99, "tensor": [[2.12, 0, 0], [0, 2.12, 0], [0, 0, 1.75]]}, {"site": "F", "mean": -1.08, "tensor": [[-1.19, 0.02, 0.24], [0, -1.01, -0.21], [0.25, -0.23, -1.03]]}]}, "ground_state": {"method": "r²SCAN", "program": "dft", "energy_above_hull_meV_per_atom": 54, "magnetic_order": "ferromagnetic", "kind_of_order_is_decided_in_this_method": false}, "notes_on_the_results": {"notes": ["Where the gap without exact exchange is narrow or closed, as it is here, HSE06's electronic permittivity can be far off.", "The remaining notes are on the crystal's structure and ground state.", "The magnetic order is undecided, since the lowest states are too close to rank with confidence.", "A distortion to a lower symmetry strains the crystal by up to 2.4% and shifts atoms by up to 0.08 Å, which is averaged out in the structure that is given.", "Without a U, the gap in r²SCAN of a compound with moments on an open d shell can be several times too narrow."]}, "run_times": {"this_property": ["HSE06 single point (18 atoms, 40 k-points, spin-polarised): 43 s on 16 vCPUs (AMD EPYC).", "HSE06 DFPT permittivity and Born charges with their ground state (18 atoms, 40 k-points, further k-points of its own for the field's response, spin-polarised): 7.6 min on 32 vCPUs (Intel Xeon).", "Together these used 4.3 vCPU-hours."]}}